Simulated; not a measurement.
{"formula": "RbNp2Cl7", "space_group": "Cmmm", "property": "magnetic ground state among collinear orders", "method": {"name": "r²SCAN+rVV10", "program": "dft", "known_error": "On compounds of Ce, Yb and the actinides in our tests, it told rightly whether a magnet has a net moment or is an antiferromagnet in 29 of 41, and gave moments to 30 of 43 that have no magnetic order."}, "notes": ["The moments are spins alone, and a site's is that within a sphere whose radius is about 0.4 of its atom's shortest bond.", "The values with spin–orbit coupling rest on a further run, with no atom moved and the spins started along c. All the others leave it out. A small change in an actinide's spin doesn't show that the coupling matters little.", "A partly filled 5f shell has several states in r²SCAN, and a calculation can end in one that is up to 0.1 eV per atom above the lowest, with another gap and another ranking of the magnetic orders.", "The moments on neptunium are the spins alone, without the orbital moment, which opposes the spin and is usually as large or larger. The real moments on neptunium, and their order, may be quite different, or they may vanish.", "r²SCAN puts the filled 5f levels of neptunium too high and the empty ones too low, so the real gap may be much wider than r²SCAN's, as it was by 1.5 to 2 eV in our tests of three dioxides.", "With spin–orbit coupling a gap in r²SCAN+rVV10 is usually too narrow, so it needn't be nearer the real one than the gap without."], "caution": "Some of these results are doubtful; see the notes after them.", "values": {"magnetic_order": "ferromagnetic", "kind_of_order_is_decided_in_this_method": false, "net_moment_μB_per_formula_unit": 8.0, "magnetisation_T": 0.29, "site_moments_μB": {"Np": 3.68}, "with_spin_orbit": {"sizes_of_spin_moments_μB": {"Np": 3.55}, "net_spin_moment_μB_per_formula_unit": 7.76}, "without_it_on_the_same_k_points": {"sizes_of_spin_moments_μB": {"Np": 3.68}, "net_spin_moment_μB_per_formula_unit": 8.0}, "list_of_orders_from_another_structure_or_filling": [{"order": "spins opposed in all of the Np–Np pairs at 4.58 Å, none at 5.42 Å and none at 5.50 Å", "energy_meV_per_magnetic_atom": -0.5}, {"order": "parallel spins", "energy_meV_per_magnetic_atom": 0}, {"order": "spins opposed in half of the Np–Np pairs at 4.58 Å, none at 5.42 Å and none at 5.50 Å", "energy_meV_per_magnetic_atom": 1.5}, {"order": "spins opposed in half of the Np–Np pairs at 4.58 Å, all at 5.42 Å and none at 5.50 Å", "energy_meV_per_magnetic_atom": 11.8}, {"order": "spins opposed in half of the Np–Np pairs at 4.58 Å, all at 5.42 Å and all at 5.50 Å", "energy_meV_per_magnetic_atom": 16.2}]}, "structure": {"cell": {"a": 8.698, "b": 13.858, "c": 5.419}, "sites": [["Rb", "2a", 0, 0, 0], ["Np", "4j", 0, 0.3015, 0.5], ["Cl", "2c", 0.5, 0, 0.5], ["Cl", "4i", 0, 0.2735, 0], ["Cl", "8q", 0.1886, 0.1359, 0.5]], "relaxed_in": "r²SCAN+rVV10", "starting_structure": "a calculated one from the Alexandria database"}, "ground_state": {"method": "r²SCAN+rVV10", "program": "dft", "energy_above_hull_meV_per_atom": 92}, "notes_on_the_results": {"notes": ["By their coarse meshes of k-points, the list's energies can be several meV off.", "The runs in the list of orders had another structure, spin state or filling of the orbitals than the ground state, so their energies don't measure the coupling of its spins.", "The pairs that Cl bridges at over 140° are Np–Cl–Np at 5.42 Å (164°) and 5.50 Å (180°).", "This is the lowest state found from 12 collinear starts. The list's distances and energies, per Np, are from rougher runs with fewer k-points, on the structure relaxed from parallel spins. With the two compared states relaxed and with the full k-points, the best other state lies 212 meV per Np higher. The list leaves out further states, from +26 up.", "A run with spin–orbit coupling can settle in several states, so it was started both afresh and from the saved density of a run without the coupling. The start from the density gives the values with the coupling, since it ended 186 meV per Np atom below the fresh start, which had a gap of 1.11 eV. These starts can't rule out a still lower state. Each run that read the density was on the DFT code, and its time includes a repeat of the run that saved it.", "Its orders lie further apart than couplings of spins could put them, mostly by their fillings of the 5f orbitals, so the order is in doubt."]}}